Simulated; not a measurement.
{"formula": "Ba2CoGe2O7", "space_group": "P-42_1m", "property": "infrared spectrum", "method": {"name": "r²SCAN+U (U = 2.3 eV on Co), from the harmonic vibrations at Γ and the Born charges, with those charges from Berry phases, and with the electronic permittivity in HSE06", "program": "dft", "known_error": "In our tests of r²SCAN on 200 measured infrared and Raman lines of 41 crystals, half of the frequencies were within 1.6% and nine in ten within 7%, soft ones worst, but no intensity was compared with a measurement; none of those tests was on a magnet."}, "notes": ["In our tests HSE06's electronic permittivity was 5% below the measured one in MnO, and 7 to 25% below PBEsol+U's in four oxides.", "By symmetry, the optical modes are 10A1 + 7B1, seen in Raman spectra alone; 10B2 + 18E, seen in both Raman and infrared spectra; and 6A2, seen in neither.", "The lines are at their harmonic, transverse frequencies. Stability away from Γ wasn't calculated. Intensities are areas, averaged over directions and for a mole of the formula as it's written. A relative one has the largest as 100, and is null where symmetry forbids the line. Brackets give the direction of the field that is absorbed. Only the main shares of the kinetic energy are given. A line with no motion named may still stretch bonds.", "The remaining notes are on the crystal's structure and ground state.", "In our tests on oxides, the gap in r²SCAN with a U missed measured ones by 0.5 eV on average, and was about as often too wide as too narrow.", "r²SCAN+U can choose the wrong magnetic order, or give one to a crystal that really has none."], "caution": "Some of these results are doubtful; see the notes after them.", "structure": {"cell": {"a": 8.398, "c": 5.564}, "sites": [["Ba", "4e", 0.1653, 0.6653, 0.4923], ["Co", "2a", 0, 0, 0], ["Ge", "4e", 0.3592, 0.8592, 0.0397], ["O", "2c", 0, 0.5, 0.8411], ["O", "4e", 0.3616, 0.8616, 0.7297], ["O", "8f", 0.0795, 0.1843, 0.8123]], "relaxed_in": "r²SCAN+U (U = 2.3 eV on Co)", "starting_structure": "a measured one from the Crystallography Open Database"}, "values": {"infrared_active_lines": 28, "strongest_line_cm-1": 686, "its_intensity_km_per_mol": 1559, "total_intensity_km_per_mol": 6364, "highest_polar_longitudinal_frequency_cm-1": 848, "lines": [{"frequency_cm-1": 53, "symmetry": "B1", "relative_intensity": null, "raman_active": true, "kinetic_energy": "Ba 93%"}, {"frequency_cm-1": 66, "symmetry": "E (⊥ c)", "relative_intensity": 0, "raman_active": true, "kinetic_energy": "Ba 60%, O 23%"}, {"frequency_cm-1": 87, "symmetry": "A2", "relative_intensity": null, "raman_active": false, "kinetic_energy": "Ba 89%"}, {"frequency_cm-1": 90, "symmetry": "A1", "relative_intensity": null, "raman_active": true, "kinetic_energy": "Ba 97%"}, {"frequency_cm-1": 92, "symmetry": "E (⊥ c)", "relative_intensity": 4, "raman_active": true, "kinetic_energy": "Ba 66%, Ge 18%"}, {"frequency_cm-1": 103, "symmetry": "E (⊥ c)", "relative_intensity": 5, "raman_active": true, "kinetic_energy": "Ba 41%, O 24%, Ge 20%"}, {"frequency_cm-1": 106, "symmetry": "A1", "relative_intensity": null, "raman_active": true, "kinetic_energy": "Ba 83%"}, {"frequency_cm-1": 111, "symmetry": "E (⊥ c)", "relative_intensity": 0, "raman_active": true, "kinetic_energy": "Ba 38%, Ge 33%, Co 15%"}, {"frequency_cm-1": 122, "symmetry": "B1", "relative_intensity": null, "raman_active": true, "kinetic_energy": "Co 60%, O 35%"}, {"frequency_cm-1": 122, "symmetry": "A2", "relative_intensity": null, "raman_active": false, "kinetic_energy": "O 50%, Ge 41%", "motion": "turns Ge₂O₇ groups"}, {"frequency_cm-1": 125, "symmetry": "B1", "relative_intensity": null, "raman_active": true, "kinetic_energy": "Ge 41%, O 37%, Co 16%", "motion": "turns Ge₂O₇ groups"}, {"frequency_cm-1": 128, "symmetry": "B2 (∥ c)", "relative_intensity": 9, "raman_active": true, "kinetic_energy": "Ba 53%, Co 30%"}, {"frequency_cm-1": 146, "symmetry": "A1", "relative_intensity": null, "raman_active": true, "kinetic_energy": "Ge 61%, O 35%", "motion": "shifts Ge₂O₇ groups"}, {"frequency_cm-1": 147, "symmetry": "B2 (∥ c)", "relative_intensity": 0, "raman_active": true, "kinetic_energy": "Ba 71%, Co 21%"}, {"frequency_cm-1": 151, "symmetry": "E (⊥ c)", "relative_intensity": 0, "raman_active": true, "kinetic_energy": "O 74%, Ge 16%", "motion": "bends Ge₂O₇ groups"}, {"frequency_cm-1": 157, "symmetry": "E (⊥ c)", "relative_intensity": 5, "raman_active": true, "kinetic_energy": "Ge 37%, Ba 33%, O 29%"}, {"frequency_cm-1": 177, "symmetry": "B2 (∥ c)", "relative_intensity": 9, "raman_active": true, "kinetic_energy": "Ge 35%, Ba 25%, Co 24%"}, {"frequency_cm-1": 180, "symmetry": "E (⊥ c)", "relative_intensity": 9, "raman_active": true, "kinetic_energy": "O 57%, Co 29%"}, {"frequency_cm-1": 202, "symmetry": "A1", "relative_intensity": null, "raman_active": true, "kinetic_energy": "O 51%, Ge 33%, Ba 15%", "motion": "bends Ge₂O₇ groups"}, {"frequency_cm-1": 208, "symmetry": "A2", "relative_intensity": null, "raman_active": false, "kinetic_energy": "O 98%", "motion": "bends Ge₂O₇ groups"}, {"frequency_cm-1": 222, "symmetry": "E (⊥ c)", "relative_intensity": 9, "raman_active": true, "kinetic_energy": "Co 60%, O 24%"}, {"frequency_cm-1": 224, "symmetry": "B2 (∥ c)", "relative_intensity": 0, "raman_active": true, "kinetic_energy": "Ge 52%, O 47%", "motion": "bends Ge₂O₇ groups"}, {"frequency_cm-1": 225, "symmetry": "B1", "relative_intensity": null, "raman_active": true, "kinetic_energy": "O 99%", "motion": "bends Ge₂O₇ groups"}, {"frequency_cm-1": 241, "symmetry": "A1", "relative_intensity": null, "raman_active": true, "kinetic_energy": "O 99%", "motion": "bends Ge₂O₇ groups"}, {"frequency_cm-1": 250, "symmetry": "E (⊥ c)", "relative_intensity": 1, "raman_active": true, "kinetic_energy": "O 85%", "motion": "bends Ge₂O₇ groups"}, {"frequency_cm-1": 273, "symmetry": "E (⊥ c)", "relative_intensity": 3, "raman_active": true, "kinetic_energy": "O 74%, Co 20%", "motion": "bends Ge₂O₇ groups"}, {"frequency_cm-1": 273, "symmetry": "B2 (∥ c)", "relative_intensity": 0, "raman_active": true, "kinetic_energy": "O 85%", "motion": "bends Ge₂O₇ groups"}, {"frequency_cm-1": 297, "symmetry": "A2", "relative_intensity": null, "raman_active": false, "kinetic_energy": "O 60%, Ge 38%", "motion": "bends Ge₂O₇ groups"}, {"frequency_cm-1": 299, "symmetry": "B1", "relative_intensity": null, "raman_active": true, "kinetic_energy": "O 65%, Ge 34%", "motion": "bends Ge₂O₇ groups"}, {"frequency_cm-1": 307, "symmetry": "E (⊥ c)", "relative_intensity": 97, "raman_active": true, "kinetic_energy": "O 76%, Ge 23%", "motion": "bends Ge₂O₇ groups"}, {"frequency_cm-1": 358, "symmetry": "A1", "relative_intensity": null, "raman_active": true, "kinetic_energy": "O 65%, Ge 35%", "motion": "bends Ge₂O₇ groups"}, {"frequency_cm-1": 391, "symmetry": "E (⊥ c)", "relative_intensity": 6, "raman_active": true, "kinetic_energy": "O 92%", "motion": "bends Ge₂O₇ groups"}, {"frequency_cm-1": 398, "symmetry": "B1", "relative_intensity": null, "raman_active": true, "kinetic_energy": "O 78%, Co 20%", "motion": "bends Ge₂O₇ groups"}, {"frequency_cm-1": 405, "symmetry": "B2 (∥ c)", "relative_intensity": 3, "raman_active": true, "kinetic_energy": "O 91%", "motion": "bends Ge₂O₇ groups"}, {"frequency_cm-1": 413, "symmetry": "E (⊥ c)", "relative_intensity": 8, "raman_active": true, "kinetic_energy": "O 73%, Co 18%", "motion": "stretches Co–O"}, {"frequency_cm-1": 427, "symmetry": "A2", "relative_intensity": null, "raman_active": false, "kinetic_energy": "O 98%", "motion": "bends Ge₂O₇ groups"}, {"frequency_cm-1": 441, "symmetry": "A1", "relative_intensity": null, "raman_active": true, "kinetic_energy": "O 82%, Ge 18%"}, {"frequency_cm-1": 461, "symmetry": "B2 (∥ c)", "relative_intensity": 8, "raman_active": true, "kinetic_energy": "O 70%, Ge 24%", "motion": "bends Ge₂O₇ groups"}, {"frequency_cm-1": 467, "symmetry": "E (⊥ c)", "relative_intensity": 0, "raman_active": true, "kinetic_energy": "O 78%", "motion": "bends Ge₂O₇ groups"}, {"frequency_cm-1": 487, "symmetry": "B2 (∥ c)", "relative_intensity": 36, "raman_active": true, "kinetic_energy": "O 75%, Ge 23%", "motion": "stretches Ge–O symmetrically"}, {"frequency_cm-1": 500, "symmetry": "A1", "relative_intensity": null, "raman_active": true, "kinetic_energy": "O 80%, Ge 20%"}, {"frequency_cm-1": 686, "symmetry": "E (⊥ c)", "relative_intensity": 100, "raman_active": true, "kinetic_energy": "O 89%", "motion": "stretches Ge–O"}, {"frequency_cm-1": 690, "symmetry": "E (⊥ c)", "relative_intensity": 22, "raman_active": true, "kinetic_energy": "O 84%, Ge 16%", "motion": "stretches Ge–O antisymmetrically"}, {"frequency_cm-1": 701, "symmetry": "B1", "relative_intensity": null, "raman_active": true, "kinetic_energy": "O 84%, Ge 16%", "motion": "stretches Ge–O antisymmetrically"}, {"frequency_cm-1": 752, "symmetry": "B2 (∥ c)", "relative_intensity": 2, "raman_active": true, "kinetic_energy": "O 92%", "motion": "stretches Ge–O"}, {"frequency_cm-1": 759, "symmetry": "A1", "relative_intensity": null, "raman_active": true, "kinetic_energy": "O 96%", "motion": "stretches Ge–O symmetrically"}, {"frequency_cm-1": 759, "symmetry": "E (⊥ c)", "relative_intensity": 0, "raman_active": true, "kinetic_energy": "O 82%, Ge 18%", "motion": "stretches Ge–O antisymmetrically"}, {"frequency_cm-1": 763, "symmetry": "B2 (∥ c)", "relative_intensity": 55, "raman_active": true, "kinetic_energy": "O 82%, Ge 18%", "motion": "stretches Ge–O"}, {"frequency_cm-1": 765, "symmetry": "A2", "relative_intensity": null, "raman_active": false, "kinetic_energy": "O 83%, Ge 16%", "motion": "stretches Ge–O antisymmetrically"}, {"frequency_cm-1": 776, "symmetry": "A1", "relative_intensity": null, "raman_active": true, "kinetic_energy": "O 81%, Ge 19%", "motion": "stretches Ge–O antisymmetrically"}, {"frequency_cm-1": 838, "symmetry": "E (⊥ c)", "relative_intensity": 14, "raman_active": true, "kinetic_energy": "O 96%", "motion": "stretches Ge–O antisymmetrically"}]}, "ground_state": {"method": "r²SCAN+U", "program": "dft", "energy_above_hull_meV_per_atom": 0, "magnetic_order": "antiferromagnetic"}, "notes_on_the_results": {"notes": ["The second strongest line, at 307 cm⁻¹, is 97% as strong as the strongest, so a small error could make them change places.", "The Born charges, as means over directions and each element's atoms, are 2.66 for Ba, 2.12 for Co, 3.05 for Ge and −1.93 for O."]}, "run_times": {"this_property": ["r²SCAN+U finite-difference Γ-point phonons with their ground state (24 atoms, 54 k-points, spin-polarised): 37 min on 16 vCPUs (AMD EPYC).", "r²SCAN+U single point with Berry-phase polarisation, 24 runs (24 atoms, 96 k-points, spin-polarised): 1.9 to 4.0 min each on 16 vCPUs (AMD EPYC), summing to 73 min.", "HSE06 single point (24 atoms, 16 k-points, spin-polarised): 3.4 min on 16 vCPUs (AMD EPYC).", "HSE06 DFPT permittivity and Born charges with their ground state (24 atoms, 16 k-points, spin-polarised): 14 min on 32 vCPUs (AMD EPYC).", "Together these used 38 vCPU-hours."]}}